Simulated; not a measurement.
{"formula": "Rb2Zr(AsO4)2", "space_group": "P-3", "property": "refractive index and optical absorption", "method": {"name": "r²SCAN by independent particles, moved to HSE06's gap, without excitons, local fields, phonons or spin–orbit coupling", "program": "dft", "known_error": "In our tests on 54 crystals with direct gaps over 1.2 eV, it missed the refractive index measured below the gap by 3% on average, while Abbe numbers were about a quarter too high, and absorption near the edge was often only half the measured."}, "notes": ["The onsets share the error of HSE06's gap. In our tests on 19 crystals other than halides to which it gave over 6 eV, HSE06 missed the measured gap, mostly an edge of absorption, by 0.65 eV on average, and was usually too narrow.", "The remaining notes are on the crystal's structure and ground state.", "The gap in r²SCAN is typically 20 to 30% too narrow, by our tests."], "values": {"refractive_index_at_long_wavelengths": 1.64, "electronic_permittivity": 2.7, "refractive_index_at_589_nm": 1.66, "birefringence_at_long_wavelengths": 0.0, "birefringence_at_589_nm": 0.0, "abbe_number": 47, "onset_of_direct_absorption_at_1_per_μm_eV": 6.25, "onset_above_band_gap_eV": 0.13, "onset_of_direct_absorption_at_10_per_μm_eV": 6.68, "direct_absorption_at_589_nm_per_μm": 0, "efficiency_of_an_ideal_solar_cell_0.5_μm_thick_by_direct_absorption_percent": 0.0}, "structure": {"cell": {"a": 5.373, "c": 9.581}, "sites": [["Rb", "2d", "1/3", "2/3", 0.3516], ["Zr", "1a", 0, 0, 0], ["As", "2d", "1/3", "2/3", 0.8149], ["O", "2d", "1/3", "2/3", 0.6414], ["O", "6g", 0.0683, 0.3448, 0.8733]], "relaxed_in": "r²SCAN", "starting_structure": "a calculated one, made by putting other elements into a structure from the Materials Project or the Crystallography Open Database and relaxing it with the learned potential PET-OMat"}, "ground_state": {"method": "r²SCAN", "program": "dft", "energy_above_hull_meV_per_atom": 0, "magnetic_order": "none"}, "notes_on_the_results": {"notes": ["Every transition is moved up by 1.11 eV, which makes the least direct gap 6.16 eV, as in HSE06. The band gap in HSE06 is 6.13 eV, and without phonons nothing is absorbed between the two.", "The transition across r²SCAN's least direct gap, at Γ, is forbidden or nearly so: its Kane energy 2|p|²/m is under 0.01 eV. The first transition at that point whose mean Kane energy is 1 eV or more lies 0.66 eV higher.", "The polarisations' onsets lie close together: their spread, from where one reaches 1 per μm to where all do, is 0.02 eV.", "Up to 13 eV, the mean ε₂, smoothed by 0.1 eV, has peaks of 3.3 at 7.3 eV and 2.9 at 10.3 eV."]}, "run_times": {"this_property": ["HSE06 single point with band energies (13 atoms, 32 k-points, bands at 2 k-points): 12 s on 16 vCPUs (AMD EPYC).", "r²SCAN single point with independent-particle optics (13 atoms, 75 k-points, 107 bands, k·p interpolation between the k-points): 58 s on 4 vCPUs (Intel Xeon).", "r²SCAN single point with independent-particle optics (13 atoms, 75 k-points, 1 k-point for the optics, 34 empty bands): 18 s on 4 vCPUs (Intel Xeon).", "Together these used 8.3 vCPU-minutes."]}}